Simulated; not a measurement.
{"formula": "MgMnGaO4", "space_group": "P4_122", "property": "Bader charges", "method": {"name": "r²SCAN+U (U = 1.7 eV on Mn), with Bader's analysis of the density", "program": "our DFT code", "known_error": "In our tests on over 100 crystals, our DFT code's and VASP's mean charges of an element differed by 0.01 e in the median, and by about 0.3 e at most, in perchlorates, where our DFT code's match a calculation with all the electrons."}, "notes": ["A Bader charge is not an oxidation state: in a salt it's usually smaller, and in an alloy it also counts how the atoms share the space.", "Our own script averages the atoms' charges, and gives any maximum of the density on a bond between two like atoms of a non-metal or metalloid to those atoms.", "The remaining notes are on the crystal's structure and ground state.", "In our tests on oxides, the gap in r²SCAN with a U missed measured ones by 0.5 eV on average, and was about as often too wide as too narrow.", "r²SCAN+U can choose the wrong magnetic order, or give one to a crystal that really has none."], "caution": "The crystal's structure or ground state is in some doubt; see the notes after the results.", "values": {"mean_charges_e": {"Mg": 1.75, "Mn": 1.83, "Ga": 1.98, "O": -1.39}, "mean_basin_volumes_Å3": {"Mg": 5.3, "Mn": 7.8, "Ga": 7.0, "O": 13.6}}, "structure": {"cell": {"a": 5.804, "c": 8.831}, "sites": [["Mg", "4c", 0.2484, 0.2484, 0.375], ["Mn", "4a", 0, 0.2512, 0], ["Ga", "4b", 0.5, 0.2504, 0], ["O", "8d", 0.0295, 0.2489, 0.7502], ["O", "8d", 0.2498, 0.4806, 0.9853]], "relaxed_in": "r²SCAN+U (U = 1.7 eV on Mn)", "starting_structure": "a calculated one from the Open Quantum Materials Database"}, "ground_state": {"method": "r²SCAN+U", "program": "our DFT code", "energy_above_hull_meV_per_atom": 33, "magnetic_order": "antiferromagnetic"}, "notes_on_the_results": {"notes": ["The remaining notes are on the crystal's structure and ground state.", "In rougher runs, whose k-points may differ, another magnetic order lies only 2.0 meV per Mn above the one that is given, and has a gap in r²SCAN+U that is about 0.5 eV narrower."]}, "run_times": {"this_property": ["Our DFT code, r²SCAN+U single point with Bader charges (56 atoms, 96 k-points, spin-polarised): 86 s on 16 vCPUs (AMD EPYC)."]}}